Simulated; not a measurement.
{"material": "amorphous SiO₂/largely crystalline HfO₂ with an oxide layer of 75% Zr and 25% Lu", "family": "dipole layers between amorphous silica and largely crystalline hafnia", "design": {"dopant": "Zr", "codopant": "Lu", "share": 25}, "added_cations_1e14_per_cm2": {"Lu": 1.81, "Zr": 5.44}, "method": "Learned potentials made this structure. NEP89 quenched the two films, and PET-MAD relaxed them, and then, with every mass set to 25 u, melted the middle of the stack at 5000 K, held it at 3200 K for 4.5 ps, cooled it to 1400 K in 9 ps and then to 100 K, and relaxed it. r²SCAN at 500 eV (PAW, Γ point, dipole correction) then relaxed it for up to 12 steps, towards 0.12 eV/Å. Atoms tagged 0 stayed where the potentials put them, and those tagged 2 moved as one body. The undoped stacks' and crystalline oxides' values were calculated beforehand in the DFT code, with the same PAW files. A threshold shift is the vacuum step of a blank, which is the same stack with a layer of HfO₂, less this stack's.", "check_against_measurements": "This method missed its check: for six elements, differences between mean shifts were 0.32 V off, where 0.25 was allowed and predicting no change gives 0.44. That supports a large change's direction, and not its size. The other quantities are unchecked. No measured shift was compared for Lu. No measured shift was compared for Zr.", "limits": "There is no silicon channel, gate metal or fixed charge, and the layer was put at the interface by hand. The potentials have no explicit long-range electrostatics. PET-MAD's energies favour large dipoles more than r²SCAN's do, so it probably exaggerates differences between layers. The slab's free faces can set its gap. The melt's height is fixed by an assumed volume for each oxide, which the added thickness mostly repeats.", "note": "This is one small glass. Its step scatters from glass to glass by 0.6 to 1.2 V, depending on the layer, so only the mean of many is a prediction. A state's shares are as the DFT code divides it among the atoms, and another division would give other shares.", "zero_of_the_shifts": "The blank only adds HfO₂ to HfO₂, which should shift nothing, yet its vacuum step lies 0.26 ± 0.05 V from that of the stack with no layer, for an unknown cause. So the zero of these shifts is unsure by about that much, and those from the blank were mostly more negative than the measured ones. This layer's mean shift is negative from the blank and positive from the stack with no layer, so the calculation doesn't show which way it moves a threshold.", "threshold_shift_of_all_cells_V": {"mean": -0.093, "standard_error": 0.061, "cells": 127, "mean_from_the_stack_with_no_layer": 0.165}, "r2SCAN": {"vacuum_step_hafnia_less_silica_eV": -1.074, "slab_gap_eV": 4.126, "highest_filled_state_shares": {"O": 0.94, "Si": 0.0, "Hf": 0.05, "Zr": 0.0, "Lu": 0.0}, "lowest_empty_state_shares": {"O": 0.39, "Si": 0.0, "Hf": 0.42, "Zr": 0.19, "Lu": 0.0}, "threshold_shift_V": -0.388, "largest_force_left_eV_per_angstrom": 0.037, "dopants": {"Lu": {"effective_coordination_number": 4.0, "oxygen_bond_angstrom": 2.14, "share_of_its_oxygens_on_Si": 0.44, "share_of_its_oxygens_on_Hf": 0.44}, "Zr": {"effective_coordination_number": 5.41, "oxygen_bond_angstrom": 2.086, "share_of_its_oxygens_on_Si": 0.36, "share_of_its_oxygens_on_Hf": 0.56}}, "Si_O_Si_bridges": 41, "oxygens_on_one_Si": 14, "O_O_bonds": 0}, "structure_from_the_learned_potentials": {"cell_angstrom": [10.5, 10.5, 29.0], "elements": "O Si O O O O O O O O O O O Si Si Si O O Si Si O O O O Si Si O Si Si O Si O Si O O O O Si O Si Si O O O Si O O O O O Si O O O O O O O Si O Si O Si O O Si Si Si Si O O O Hf O O Hf Hf O O O O O O O O O O O O Hf O O O Hf O Hf O O O O O O Hf O Hf O O Hf Hf Hf O O Hf O O O Hf Hf O O O O Hf O Hf Hf O Hf O Hf O Hf O O Hf Hf O O O Hf O O O Hf O O O O Zr O O Lu Zr O O O O O O Zr Zr Lu Zr O O Zr O", "tags": "01100111000100001100110111110001100100111000001010010110000111100011001111121122222111212221111211212221112211212222112211212122112221122211121211111111111111111111111", "positions_angstrom": [[9.02, 7.674, 6.037], [8.384, 6.952, 13.752], [9.704, 4.312, 10.144], [6.569, 7.898, 8.647], [5.704, 0.952, 7.689], [3.958, 10.09, 14.789], [9.06, 3.078, 18.281], [2.558, 1.564, 9.922], [7.184, 9.766, 6.099], [5.627, 4.313, 5.471], [6.888, 3.154, 7.356], [9.002, 2.967, 12.771], [9.786, 10.264, 5.997], [10.114, 6.482, 6.375], [3.222, 9.884, 6.317], [6.782, 3.162, 5.728], [1.9, 1.332, 15.151], [9.663, 6.909, 12.686], [4.653, 4.762, 6.737], [9.652, 3.538, 6.012], [5.809, 6.167, 10.431], [9.234, 8.263, 17.843], [3.261, 10.345, 7.869], [5.688, 3.012, 9.661], [6.146, 5.648, 11.923], [2.011, 7.831, 9.74], [8.565, 5.656, 14.726], [7.493, 5.166, 15.878], [9.175, 4.836, 8.634], [6.327, 1.685, 5.237], [5.993, 0.391, 6.165], [0.686, 7.251, 10.549], [4.968, 9.108, 13.842], [0.166, 2.249, 5.87], [3.303, 5.57, 6.312], [7.547, 1.013, 16.302], [5.41, 5.811, 7.703], [2.508, 6.942, 6.729], [1.889, 9.451, 9.723], [6.661, 2.792, 10.913], [7.742, 8.844, 9.395], [2.224, 7.022, 8.322], [3.272, 8.268, 6.237], [9.987, 6.098, 7.967], [8.67, 9.215, 6.528], [1.891, 0.118, 5.696], [8.712, 8.146, 10.519], [4.352, 3.371, 7.573], [5.911, 1.584, 11.662], [10.084, 5.055, 5.565], [0.534, 0.724, 6.399], [8.145, 2.339, 10.438], [1.067, 7.062, 6.018], [2.489, 1.662, 12.632], [6.772, 4.151, 11.796], [8.748, 9.251, 8.149], [8.274, 3.358, 5.156], [9.363, 3.619, 7.595], [5.638, 2.512, 8.162], [2.353, 3.929, 11.186], [6.525, 0.058, 11.743], [5.298, 9.691, 12.358], [9.448, 3.02, 11.184], [4.597, 10.316, 5.597], [0.81, 0.624, 8.029], [6.348, 6.304, 8.903], [1.984, 2.36, 11.246], [10.043, 8.006, 11.464], [2.168, 0.381, 8.919], [7.698, 5.417, 8.898], [8.872, 8.177, 14.732], [0.344, 2.142, 11.206], [0.501, 7.458, 18.329], [7.846, 5.654, 17.398], [6.921, 8.803, 19.996], [2.023, 0.722, 23.412], [1.93, 10.063, 19.753], [5.447, 3.683, 18.068], [3.772, 7.121, 23.843], [3.772, 9.928, 23.784], [7.27, 9.93, 23.792], [7.274, 1.871, 23.842], [3.772, 4.679, 23.789], [6.028, 1.09, 18.454], [7.171, 3.489, 20.055], [1.111, 9.315, 15.098], [9.012, 4.725, 21.836], [4.332, 7.671, 13.732], [9.021, 7.447, 22.028], [9.021, 0.725, 23.414], [5.521, 9.973, 21.83], [1.962, 8.873, 17.912], [2.451, 6.437, 19.004], [5.351, 10.096, 19.7], [0.594, 8.602, 20.141], [2.022, 5.973, 23.416], [5.425, 6.657, 18.622], [6.047, 5.728, 15.423], [9.011, 9.974, 21.83], [7.524, 3.519, 15.823], [7.27, 4.681, 23.797], [5.521, 4.725, 21.835], [5.523, 0.724, 23.415], [4.129, 1.52, 16.542], [5.711, 4.915, 19.708], [3.79, 0.963, 19.925], [3.772, 1.869, 23.842], [0.273, 3.31, 22.316], [0.323, 1.923, 18.487], [1.843, 4.725, 19.744], [2.02, 4.721, 21.833], [9.411, 0.633, 14.699], [3.774, 8.559, 22.313], [2.023, 2.194, 22.024], [5.522, 7.446, 22.03], [2.019, 9.97, 21.829], [3.753, 7.635, 18.092], [8.96, 4.606, 19.72], [0.27, 9.929, 23.781], [0.273, 7.121, 23.842], [3.787, 8.786, 20.095], [0.499, 0.89, 20.056], [0.273, 8.558, 22.312], [4.46, 9.551, 17.655], [7.272, 3.314, 22.319], [8.858, 9.784, 16.308], [7.274, 7.123, 23.844], [3.773, 3.31, 22.316], [0.216, 3.493, 20.218], [4.189, 5.936, 14.786], [0.274, 1.87, 23.841], [9.021, 5.975, 23.419], [5.524, 2.197, 22.03], [7.521, 6.047, 19.935], [7.424, 7.558, 18.465], [5.523, 5.974, 23.42], [9.022, 2.198, 22.028], [0.271, 4.679, 23.787], [3.485, 6.963, 16.3], [3.78, 2.299, 18.433], [3.815, 3.896, 20.083], [2.022, 7.444, 22.026], [2.13, 6.122, 13.631], [7.272, 8.564, 22.316], [0.002, 5.825, 19.39], [0.146, 9.267, 12.237], [6.278, 9.242, 14.777], [7.066, 6.687, 12.796], [2.439, 10.29, 16.306], [10.026, 0.43, 17.396], [3.695, 3.94, 14.757], [0.625, 7.298, 14.681], [5.71, 0.026, 16.235], [4.698, 5.39, 12.625], [2.121, 0.903, 18.028], [7.76, 0.276, 12.743], [1.987, 3.354, 18.279], [5.786, 1.574, 14.478], [3.184, 7.265, 10.689], [3.755, 2.065, 14.445], [7.866, 1.775, 14.121], [0.663, 0.352, 13.56], [2.842, 5.736, 11.874], [6.951, 9.99, 10.257], [7.043, 9.142, 17.184], [7.186, 2.608, 17.69], [0.602, 6.648, 16.567]]}, "structure_after_r2SCAN": {"cell_angstrom": [10.5, 10.5, 29.0], "elements": "O Si O O O O O O O O O O O Si Si Si O O Si Si O O O O Si Si O Si Si O Si O Si O O O O Si O Si Si O O O Si O O O O O Si O O O O O O O Si O Si O Si O O Si Si Si Si O O O Hf O O Hf Hf O O O O O O O O O O O O Hf O O O Hf O Hf O O O O O O Hf O Hf O O Hf Hf Hf O O Hf O O O Hf Hf O O O O Hf O Hf Hf O Hf O Hf O Hf O O Hf Hf O O O Hf O O O Hf O O O O Zr O O Lu Zr O O O O O O Zr Zr Lu Zr O O Zr O", "tags": "01100111000100001100110111110001100100111000001010010110000111100011001111121122222111212221111211212221112211212222112211212122112221122211121211111111111111111111111", "positions_angstrom": [[9.02, 7.674, 6.037], [8.465, 6.713, 13.573], [9.723, 4.306, 10.116], [6.569, 7.898, 8.647], [5.704, 0.952, 7.689], [3.932, 9.707, 14.44], [9.106, 2.653, 17.869], [2.688, 1.593, 9.808], [7.184, 9.766, 6.099], [5.627, 4.313, 5.471], [6.888, 3.154, 7.356], [9.055, 2.685, 12.589], [9.786, 10.264, 5.997], [10.114, 6.482, 6.375], [3.222, 9.884, 6.317], [6.782, 3.162, 5.728], [1.97, 1.068, 14.918], [9.726, 6.71, 12.483], [4.653, 4.762, 6.737], [9.652, 3.538, 6.012], [5.708, 6.068, 10.4], [9.256, 7.843, 17.483], [3.261, 10.345, 7.869], [5.714, 2.866, 9.697], [6.283, 5.459, 11.808], [1.952, 7.868, 9.696], [8.634, 5.366, 14.471], [7.588, 4.801, 15.602], [9.175, 4.836, 8.634], [6.327, 1.685, 5.237], [5.993, 0.391, 6.165], [0.574, 7.25, 10.305], [4.925, 8.762, 13.477], [0.166, 2.249, 5.87], [3.303, 5.57, 6.312], [7.586, 0.632, 16.012], [5.41, 5.811, 7.703], [2.508, 6.942, 6.729], [1.846, 9.491, 9.729], [6.867, 2.676, 10.793], [7.732, 8.838, 9.353], [2.224, 7.022, 8.322], [3.272, 8.268, 6.237], [9.987, 6.098, 7.967], [8.67, 9.215, 6.528], [1.891, 0.118, 5.696], [8.592, 8.062, 10.494], [4.352, 3.371, 7.573], [6.228, 1.544, 11.742], [10.084, 5.055, 5.565], [0.534, 0.724, 6.399], [8.301, 2.214, 10.197], [1.067, 7.062, 6.018], [2.612, 1.686, 12.46], [7.096, 4.099, 11.533], [8.748, 9.251, 8.149], [8.274, 3.358, 5.156], [9.363, 3.619, 7.595], [5.638, 2.512, 8.162], [2.528, 3.979, 10.977], [6.563, -0.087, 11.65], [5.253, 9.564, 12.088], [9.543, 2.924, 11.034], [4.597, 10.316, 5.597], [0.81, 0.624, 8.029], [6.348, 6.304, 8.903], [2.125, 2.43, 11.099], [9.991, 7.896, 11.319], [2.168, 0.381, 8.919], [7.698, 5.417, 8.898], [8.943, 7.919, 14.54], [0.495, 2.17, 11.037], [0.539, 7.069, 17.934], [7.976, 5.145, 17.159], [6.962, 8.402, 19.626], [2.055, 0.286, 22.991], [1.937, 9.673, 19.374], [5.457, 3.319, 17.666], [3.804, 6.685, 23.423], [3.804, 9.492, 23.364], [7.302, 9.494, 23.371], [7.305, 1.435, 23.422], [3.804, 4.242, 23.369], [6.043, 0.74, 18.14], [7.201, 3.088, 19.594], [1.158, 9.061, 14.756], [9.044, 4.289, 21.415], [4.374, 7.288, 13.196], [9.053, 7.01, 21.607], [9.053, 0.288, 22.994], [5.552, 9.537, 21.41], [1.999, 8.494, 17.546], [2.5, 6.011, 18.546], [5.382, 9.708, 19.308], [0.615, 8.188, 19.738], [2.054, 5.537, 22.996], [5.468, 6.264, 18.197], [6.159, 5.469, 15.249], [9.043, 9.538, 21.409], [7.554, 3.168, 15.464], [7.302, 4.244, 23.377], [5.553, 4.288, 21.414], [5.555, 0.287, 22.995], [4.163, 1.097, 16.248], [5.743, 4.533, 19.305], [3.828, 0.546, 19.595], [3.804, 1.433, 23.421], [0.305, 2.873, 21.895], [0.377, 1.553, 18.133], [1.87, 4.327, 19.334], [2.052, 4.284, 21.413], [9.489, 0.427, 14.481], [3.806, 8.122, 21.892], [2.055, 1.758, 21.604], [5.554, 7.01, 21.61], [2.051, 9.533, 21.408], [3.796, 7.283, 17.754], [8.987, 4.236, 19.266], [0.302, 9.492, 23.361], [0.305, 6.685, 23.421], [3.821, 8.357, 19.698], [0.524, 0.505, 19.699], [0.305, 8.122, 21.891], [4.506, 9.197, 17.337], [7.304, 2.878, 21.898], [8.91, 9.448, 16.025], [7.306, 6.686, 23.424], [3.805, 2.874, 21.895], [0.238, 3.1, 19.791], [4.304, 5.608, 14.575], [0.306, 1.433, 23.42], [9.053, 5.539, 22.998], [5.556, 1.76, 21.609], [7.528, 5.655, 19.591], [7.45, 7.18, 18.125], [5.555, 5.538, 22.999], [9.054, 1.762, 21.607], [0.303, 4.243, 23.366], [3.565, 6.857, 15.869], [3.827, 1.903, 18.116], [3.849, 3.474, 19.689], [2.054, 7.007, 21.606], [2.294, 5.79, 13.383], [7.304, 8.127, 21.895], [0.052, 5.426, 18.972], [0.107, 9.143, 12.078], [6.208, 8.772, 14.456], [7.136, 6.551, 12.641], [2.486, 9.934, 15.997], [10.162, -0.001, 17.081], [3.794, 3.68, 14.753], [0.787, 7.032, 14.315], [5.742, -0.378, 15.882], [4.934, 4.943, 12.553], [2.185, 0.529, 17.718], [7.785, -0.148, 12.669], [2.034, 2.967, 17.883], [5.801, 1.212, 14.299], [3.124, 7.396, 10.678], [3.806, 1.828, 14.263], [7.897, 1.482, 13.904], [0.713, 0.226, 13.332], [3.213, 5.73, 11.692], [6.964, 10.046, 10.113], [7.072, 8.782, 16.872], [7.198, 2.237, 17.372], [0.687, 6.299, 16.156]]}, "run_times": ["melt and quench of 2 cells with the learned potential PET-MAD, 64 runs (167 atoms): 2,313 to 8,141 s each on 4 vCPUs (AMD EPYC, Intel Xeon).", "r²SCAN relaxation, 128 runs (167 atoms): 123 to 738 s each on 16 vCPUs (AMD EPYC, Intel Xeon).", "HSE06 single point, 4 runs (167 atoms): 659 to 696 s each on 16 vCPUs (AMD EPYC)."]}